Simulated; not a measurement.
{"formula": "LaMg5Ir2", "space_group": "Immm", "property": "relaxed structure and formation energy", "method": {"name": "r²SCAN", "program": "our DFT code", "known_error": "On alloys and other crystals with few anions or none in our tests, it missed measured formation enthalpies by 0.05 eV per atom and volumes by 1.5% on average. Its competing phases and elements may have used any of our builds. Put on one zero, their energies agreed within 0.13 meV per atom in nine of ten, but about one magnetic run in fifty ended in another state."}, "notes": ["A learned potential took the relaxation's first steps, and DFT finished it. No distortion of lower symmetry was looked for, except any that an order of spins or orbitals brings, so the crystal may be unstable against one.", "The values with spin–orbit coupling rest on a further run, with no atom moved. All the others leave it out. In our tests on six compounds, our DFT code and VASP differed by 0.01 eV per atom on average in the coupling's effect on the formation energy.", "The hull is built from a list of measured and predicted phases of these elements, in the same method. Most of those were relaxed by a learned potential and then loosely by DFT, which in a few left the potential's cell as it was.", "In our tests the cohesive energies of 22 transition metals missed by 0.4 eV per atom on average, and a compound carries its elements' errors in proportion.", "The states at the Fermi level are averaged over about 0.1 eV.", "A label such as Mg1 counts that element's sites, in the structure's order.", "The formation energy is relative to double hcp La, hcp Mg and fcc Ir.", "Our list of phases has no other structure of this formula, so none was compared."], "values": {"formation_energy_eV_per_atom": -0.418, "energy_above_hull_meV_per_atom": 13, "cohesive_energy_eV_per_atom": 3.76, "band_gap_eV": 0.0, "states_at_fermi_level_per_eV_per_atom": 0.39, "unenhanced_sommerfeld_coefficient_mJ_per_K2_per_mol_of_atoms": 0.93, "density_g_per_cm3": 6.31, "volume_Å3_per_atom": 21.21, "magnetic_order": "none", "formation_energy_with_spin_orbit_eV_per_atom": -0.401, "band_gap_with_spin_orbit_eV": 0.0, "states_at_fermi_level_with_spin_orbit_per_eV_per_atom": 0.4, "dimensions_of_bonding": 3, "is_polar": false, "nearest_neighbours_Å": {"Mg–Ir": 2.63, "La–Ir": 3.09}, "neighbours": {"La": "4 Ir at 3.09 Å and 12 Mg (4 at 3.55 and 8 at 3.76 Å)", "Mg1": "2 Ir at 2.63 Å (180° apart) and 8 Mg at 3.07 Å", "Mg2": "3 Ir (1 at 2.70 and 2 at 2.75 Å), 6 Mg at 2.86 to 3.33 Å and 3 La (1 at 3.55 and 2 at 3.76 Å)", "Ir": "7 Mg (1 at 2.63, 2 at 2.70 and 4 at 2.75 Å) and 2 La at 3.09 Å"}, "lowest_mixture_of_other_formulas": [{"formula": "LaMgIr", "space_group": "Pnma", "share_of_atoms": 0.375, "formation_energy_eV_per_atom": -0.655, "structure_is_from": "Alexandria"}, {"formula": "Mg3Ir", "space_group": "P6_3cm", "share_of_atoms": 0.348, "formation_energy_eV_per_atom": -0.35, "structure_is_from": "the Materials Project"}, {"formula": "Mg44Ir7", "space_group": "F-43m", "share_of_atoms": 0.277, "formation_energy_eV_per_atom": -0.228, "structure_is_from": "the Materials Project"}], "energy_above_that_mixture_meV_per_atom": 13}, "structure": {"cell": {"a": 4.213, "b": 8.243, "c": 9.772}, "sites": [["La", "2a", 0, 0, 0], ["Mg", "2d", 0.5, 0, 0.5], ["Mg", "8l", 0, 0.1804, 0.3296], ["Ir", "4j", 0.5, 0, 0.2313]], "relaxed_in": "r²SCAN", "before_relaxation": {"source": "a calculated one from the Alexandria database", "space_group": "Immm", "cell": {"a": 4.214, "b": 8.332, "c": 9.81}, "sites": [["La", "2a", 0, 0, 0], ["Mg", "2d", 0.5, 0, 0.5], ["Mg", "8l", 0, 0.1811, 0.3303], ["Ir", "4j", 0.5, 0, 0.23]]}}, "notes_on_the_results": {"notes": ["The relaxed crystal is itself among the listed phases, one from Alexandria.", "No lower state came from starting with parallel or opposed spins."]}, "run_times": {"relaxation_and_ground_state": ["The learned potential PET-MAD, first guess at the structure, which DFT may not use (8 atoms): 11 s on 4 vCPUs (Intel Xeon).", "Our DFT code, r²SCAN single point, 7 runs (8 atoms): from 9 s (288 k-points, light settings) to 23 s (288 k-points, spin-polarised, light settings) on 4 vCPUs (AMD EPYC), summing to 1.9 min.", "Our DFT code, r²SCAN single point, 4 runs (16 atoms, 144 k-points, spin-polarised, light settings): 11 to 14 s each on 16 vCPUs (AMD EPYC), summing to 49 s.", "Our DFT code, r²SCAN relaxation (8 atoms, 288 k-points, 5 steps): 10 s on 16 vCPUs (AMD EPYC).", "Our DFT code, r²SCAN single point with band energies (8 atoms, 288 k-points, bands at 210 k-points): 9 s on 16 vCPUs (AMD EPYC).", "Our DFT code, r²SCAN single point with density of states (8 atoms, 135 k-points, 1,080-point k-mesh for the density of states): 9 s on 16 vCPUs (AMD EPYC).", "Our DFT code, r²SCAN+SOC single point with density of states (8 atoms, 135 k-points, 1,080-point k-mesh for the density of states): 19 s on 16 vCPUs (AMD EPYC).", "Together these used 34 vCPU-minutes."]}}